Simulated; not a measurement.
{"formula": "Na2GaAlO4", "space_group": "I-4", "property": "orbital make-up of the electronic states", "method": {"name": "r²SCAN, with Löwdin's projections of the states", "program": "our DFT code", "known_error": "In our tests on 61 crystals, our DFT code and VASP agreed within 0.05 eV on a centre and 1 point on a share nine times in ten, but another choice of orbitals often changes a share by 10 to 60% of itself, and typically moves a centre by 0.1 eV, or by 0.3 for an early metal's d and 0.7 for a metal's p."}, "notes": ["Our DFT code projects the states on free atoms' orbitals, made orthogonal by Löwdin's method, and our own script averages over energy, so counts and shares are approximate.", "A shell's centre is the mean energy of the middle 80% of its filled states, over all its element's atoms, and its marks are the means around their 10% and 90% points. Its count includes its share of the bonds, so a formally empty shell has one too.", "What a shell has below the lowest energy that is counted, as in the 2s bands of N, O and F, is left out, so its count can be short.", "Energies are from the valence-band top, and states are counted down to −12 eV, or −17 for Ga 4s. A shell may have gaps between its marks, so its centre is a mean and needn't be a level. Weight in a distant band can pull a mark far out, and the centre too.", "The shares of the highest filled and the lowest empty state are means over any states that are degenerate with them. Those within 0.3 eV can differ, since a flatter band nearby can outweigh that state.", "The remaining notes are on the crystal's structure and ground state.", "The gap in r²SCAN is typically 20 to 30% too narrow, by our tests."], "caution": "Some of these results are doubtful; see the notes after them.", "values": {"filled_shells": {"Ga 4s": {"electrons_per_atom": 0.5, "centre_eV": -4.89, "lower_mark_eV": -5.1, "upper_mark_eV": -3.4}, "Ga 4p": {"electrons_per_atom": 0.9, "centre_eV": -2.69, "lower_mark_eV": -4.9, "upper_mark_eV": -1.2}, "Al 3p": {"electrons_per_atom": 0.7, "centre_eV": -2.43, "lower_mark_eV": -5.4, "upper_mark_eV": -1.0}, "O 2p": {"electrons_per_atom": 5.2, "centre_eV": -1.42, "lower_mark_eV": -3.9, "upper_mark_eV": -0.2}}, "shares_within_0.3_eV_of_the_valence_band_top_percent": {"O 2p": 96, "the rest": 3}, "shares_within_0.3_eV_of_the_conduction_band_bottom_percent": {"Ga 4s": 9, "O 2p": 6, "Ga 4p": 1, "the rest": 85}, "shares_of_the_highest_filled_state_percent": {"O 2p": 97, "the rest": 3}, "shares_of_the_lowest_empty_state_percent": {"Ga 4s": 8, "O 2p": 3, "the rest": 89}}, "structure": {"cell": {"a": 5.093, "c": 7.699}, "sites": [["Na", "2a", 0, 0, 0], ["Na", "2c", 0, 0.5, 0.25], ["Ga", "2b", 0, 0, 0.5], ["Al", "2d", 0, 0.5, 0.75], ["O", "8g", 0.1658, 0.2574, 0.6282]], "relaxed_in": "r²SCAN", "starting_structure": "a calculated one from the Alexandria database"}, "ground_state": {"method": "r²SCAN", "program": "our DFT code", "energy_above_hull_meV_per_atom": 13, "magnetic_order": "none"}, "notes_on_the_results": {"notes": ["The rest of the states lies in shells that aren't named, such as most elements' outer s, or in no orbital, as between the atoms. At the conduction-band bottom it is so large that the named shells are a poor description. Most metals' empty p shells aren't projected on, so their neighbours' counts and shares take in part of that weight."]}, "run_times": {"this_property": ["Our DFT code, r²SCAN single point with density of states (8 atoms, 7×7×7 k-mesh, 15×15×15 k-mesh for the density of states): 29 s on 16 vCPUs (Intel Xeon)."]}}